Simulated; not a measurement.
{"formula": "BaSe2O5", "space_group": "P2_1/c", "property": "Seebeck coefficient against doping and temperature", "of": {"carriers": "holes"}, "method": {"name": "Boltzmann equation at a constant relaxation time, on r²SCAN's bands with spin–orbit coupling", "program": "The DFT code and BoltzTraP2 26.3.1", "known_error": "In our only tests with gaps over 1 eV in r²SCAN, on three oxides and TiCoSb, whose gaps reach 2.2 eV, it fell short of all 14 measured coefficients, typically by a third. Our checks add no k-points between the lines that a note describes, so a value can occasionally be off by several times what they show, above all where many bands cross near an edge, as in a supercell."}, "notes": ["Each mass is that of one parabolic band with as many holes and the same conductivity or Seebeck coefficient.", "The values without an axis are for grains of all orientations side by side. In so low a symmetry the axes are the conductivity's principal ones, which are found anew at each doping and temperature.", "While one sign of carrier conducts, the coefficient depends on how the relaxation time changes with energy, and not on its length. The second set of values has scattering in proportion to the density of states, which in doped crystals missed measurements by more, nearly always falling short, and sometimes had the wrong sign.", "Doping only moves the Fermi level in the static crystal's bands, which is crude at 10²¹ per cm³. Phonon drag and polarons are left out, and whether the crystal can be so doped or so heated isn't calculated.", "The remaining notes are on the crystal's structure and ground state.", "The gap in r²SCAN is typically 20 to 30% too narrow, by our tests."], "caution": "Some of these results are doubtful; see the notes after them.", "values": {"net_doping_per_cm3": [1e+18, 1e+19, 1e+20, 1e+21], "seebeck_coefficient_microvolt_per_K": {"300 K": [728, 530, 333, 141], "600 K": [790, 591, 393, 195], "900 K": [822, 624, 426, 227]}, "seebeck_coefficient_with_scattering_by_density_of_states_microvolt_per_K": {"300 K": [713, 515, 320, 150], "600 K": [782, 584, 386, 187], "900 K": [807, 608, 410, 209]}, "seebeck_coefficient_by_axis_microvolt_per_K": {"best conducting": {"300 K": [755, 556, 358, 158], "600 K": [800, 602, 403, 201], "900 K": [827, 628, 430, 230]}, "second": {"300 K": [669, 470, 272, 74], "600 K": [739, 541, 343, null], "900 K": [null, null, null, 243]}, "third": {"300 K": [692, 494, 296, 105], "600 K": [776, 577, 380, 194], "900 K": [null, null, null, null]}}, "conductivity_over_relaxation_time_1e18_per_ohm_m_s": {"300 K": [0.0046, 0.046, 0.46, 4.3], "600 K": [0.0042, 0.042, 0.42, 4.1], "900 K": [0.0039, 0.039, 0.39, 3.8]}, "conductivity_over_relaxation_time_by_axis_1e18_per_ohm_m_s": {"best conducting": {"300 K": [0.0091, 0.091, 0.92, 9.8], "600 K": [0.0096, 0.096, 0.96, 9.7], "900 K": [0.0091, 0.091, 0.91, 9.0]}, "second": {"300 K": [0.0029, 0.029, 0.27, 1.8], "600 K": [0.0016, 0.016, 0.16, null], "900 K": [0.0012, 0.012, 0.12, 1.2]}, "third": {"300 K": [0.0019, 0.019, 0.18, 1.4], "600 K": [0.0014, 0.014, 0.13, 1.2], "900 K": [0.0012, 0.012, 0.12, null]}}, "fermi_level_below_the_valence_band_top_eV": {"300 K": [-0.16, -0.1, -0.04, 0.04], "600 K": [-0.37, -0.25, -0.13, 0.01], "900 K": [-0.59, -0.41, -0.23, -0.04]}, "conductivity_mass_in_electron_masses": {"300 K": [6.1, 6.1, 6.1, 6.5], "600 K": [6.7, 6.7, 6.7, 6.9], "900 K": [7.3, 7.3, 7.3, 7.5]}, "seebeck_mass_in_electron_masses": {"300 K": [6.2, 6.2, 6.1, 5.6], "600 K": [4.9, 4.9, 4.9, 4.6], "900 K": [4.3, 4.3, 4.2, 4.0]}, "highest_power_factor_over_relaxation_time_1e10_W_per_m_K2_s": {"300 K": 8.9, "600 K": 15, "900 K": 19}, "doping_at_that_power_factor_per_cm3": {"300 K": 7e+20, "600 K": 1e+21, "900 K": 1e+21}, "seebeck_coefficient_at_that_power_factor_microvolt_per_K": {"300 K": 172, "600 K": 195, "900 K": 227}, "gap_of_these_bands_eV": 3.94}, "structure": {"cell": {"a": 4.577, "b": 11.756, "c": 9.786, "beta": 92.48}, "sites": [["Ba", "4e", 0.2434, 0.1692, 0.4619], ["Se", "4e", 0.1852, 0.6053, 0.7436], ["Se", "4e", 0.2688, 0.5808, 0.355], ["O", "4e", 0.1169, 0.0358, 0.1578], ["O", "4e", 0.1554, 0.1566, 0.7584], ["O", "4e", 0.2335, 0.6913, 0.4598], ["O", "4e", 0.2404, 0.5585, 0.9043], ["O", "4e", 0.2887, 0.6388, 0.2001]], "relaxed_in": "r²SCAN", "starting_structure": "a calculated one from the Materials Project"}, "ground_state": {"method": "r²SCAN", "program": "dft", "energy_above_hull_meV_per_atom": 0, "magnetic_order": "none"}, "notes_on_the_results": {"notes": ["The holes are so heavy that they may hop rather than move in bands, which the calculation assumes.", "The bands have a gap of 3.94 eV, against a gap of 3.94 eV without spin–orbit coupling.", "Within 0.3 eV of their top, the valence bands have maxima at the zone-boundary point k = (0.5, 0, 0) (one valley), at the zone-boundary point k = (0.5, 0, −0.5) (one valley, 0.03 eV lower), at the zone-boundary point k = (0.5, 0.5, −0.5) (one valley, 0.17 eV lower) and at the zone-boundary point k = (0.5, 0.5, −0.5) (one valley, shared by 2 bands, 0.24 eV lower). Here k is in the reciprocal axes of the conventional cell. Valleys with a barrier of under 15 meV between them count as one. Where two bands cross, the interpolation can make the crossing look like a valley.", "The sums count the calculated bands' states within 1.2 eV of the band edges, with BoltzTraP2's limit on the Fermi function's argument (fd._FD_XMAX) set to 60. For the second set, our script finds the mean squared velocity at each energy in bins of 0.005 meV, on up to eight randomly shifted k-meshes.", "BoltzTraP2 interpolated the bands from 504 k-points that symmetry leaves distinct, and misses further points near the edges by about 1 meV. The crystal's lattice planes lie up to 11.8 Å apart, so each k-point near a band edge was put on a line of 16 across the zone, at right angles to those planes. As a check, the sums were repeated with lines of half as many, and with a Fourier series that is smoother from one line to the next, each time with other random shifts. That changes the given tables of Seebeck coefficients and conductivities by 5% or less, with a coefficient's size taken as at least 86 μV/K and at most 500. Any that it changes by over 5%, or doesn't give, is null, as is an axis's coefficient wherever its conductivity is. So is any mass or power factor that rests on one, or itself changes by over 10%, or whose best doping isn't settled.", "The highest power factor is sought among the dopings of 10¹⁷ to 10²¹ per cm³ that give the coefficient the carriers' own sign, and leave the Fermi level within 0.5 eV of the gap. At 600 and 900 K it is still rising at one of those limits."]}, "run_times": {"this_property": ["r²SCAN+SOC single point with band energies, 3 runs (32 atoms, 20 k-points): from 53 s (bands at 29 k-points) to 2.3 min (bands at 88 k-points) on 16 vCPUs (AMD EPYC), summing to 4.7 min.", "r²SCAN+SOC single point with band energies, 3 runs (32 atoms, 20 k-points, bands at 123 k-points): 2.1 to 7.8 min each on 16 vCPUs (Intel Xeon), summing to 16 min.", "BoltzTraP2, band interpolation and Boltzmann transport, 3 runs (32 atoms, 26 bands): from 21 s (272 irreducible k-points) to 31 s (504 irreducible k-points) on 4 vCPUs (AMD EPYC), summing to 75 s.", "BoltzTraP2, band interpolation and search for valleys (32 atoms, 26 bands, 141 irreducible k-points): 2 s on 4 vCPUs (AMD EPYC).", "Together these used 5.5 vCPU-hours."]}}